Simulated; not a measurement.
{"formula": "TlAgSe2", "space_group": "P-31m", "property": "relaxed structure and ground state", "method": {"name": "BEEF-vdW", "program": "VASP 6.6.1", "in_general": "The crystal is relaxed with density functional theory in VASP, a plane-wave PAW code, using BEEF-vdW, a nonlocal van der Waals functional that was trained on molecules, solids and surfaces, with spin. DFT starts from a learned potential's guess (PET-MAD or PET-OMat) where that lies near the starting structure, and from the starting structure too where the guess goes far. A few collinear magnetic orders are tried wherever a moment survives, and the relaxation keeps the starting symmetry unless such an order lowers it. All this is at 0 K, for perfectly ordered crystals, without zero-point energy, spin–orbit coupling or a Hubbard U. VASP gives the energies, forces and stresses, and our own optimiser moves the atoms and the cell, with the stress corrected for the finite cutoff."}, "caution": "Some of these results are doubtful; see the notes after them.", "structure": {"cell": {"a": 10.557, "c": 7.639}, "sites": [["Tl", "2e", 0, 0, 0.2477], ["Tl", "4h", "1/3", "2/3", 0.2492], ["Ag", "6k", 0.2914, 0, 0.2512], ["Se", "6i", 0.1992, 0.8008, 0], ["Se", "6j", 0.2004, 0.7996, 0.5]], "relaxed_in": "BEEF-vdW", "starting_structure": "a measured one from the Crystallography Open Database", "before_relaxation": {"space_group": "P-31m", "cell": {"a": 9.7, "c": 8.25}, "sites": [["Tl", "2e", 0, 0, 0.242], ["Tl", "4h", "1/3", "2/3", 0.242], ["Ag", "6k", 0.35, 0, 0.242], ["Se", "6i", 0.142, 0.858, 0], ["Se", "6j", 0.142, 0.858, 0.5]]}}, "values": {"volume_Å3_per_atom": 30.72, "density_g_per_cm3": 6.35, "formation_energy_eV_per_atom": 0.086, "band_gap_eV": 0.0, "magnetic_order": "none"}, "measured": ["The calculation began from the structure of COD 1509541 (Kristallografiya 10 199 1965)."], "notes_on_the_results": {"notes": ["Relaxed TlAgSe₂: space group P-31m, which is within 0.1 Å of space group P6_3/mcm, 24 atoms in the primitive cell, 30.72 Å³ per atom, 6.35 g/cm³", "Neighbours: Tl1 has 3 Ag at 3.08 Å and 2 Tl at 3.79 and 3.85 Å. Tl2 has 6 Se (3 at 3.09 and 3 at 3.11 Å) and 3 Ag at 3.76 Å [TlSe₆ trigonal prism]. Ag has 4 Se (2 at 2.64 and 2 at 2.65 Å) and 3 Tl (1 at 3.08 and 2 at 3.76 Å) [AgSe₄ square]. Se1 has 2 Ag at 2.65 Å (137° apart) and 2 Tl at 3.11 Å. Se2 has 2 Ag at 2.64 Å (135° apart) and 2 Tl at 3.09 Å.", "DFT ends in this structure both from the starting structure and from a learned potential's guess.", "Formation energy: 0.086 eV per atom, from hcp Tl (space group P6_3/mmc), fcc Ag (space group Fm-3m) and trigonal Se (space group P3_121).", "Magnetism: no moments. No lower state came from starting with parallel spins.", "Band gap (BEEF-vdW): none, so it is a metal. The density of states at the Fermi level, averaged over about 0.1 eV, is 0.78 per eV per atom."], "on_the_method": {"caveats": ["This structure dates from 1965 and is probably wrong: it has flat rings of six Se, and most of its Tl has no bond to Se."]}}, "run_times": {"this_calculation": ["The learned potential PET-MAD, first guess at the structure, which DFT may not use (24 atoms): 13 s on 4 vCPUs (AMD EPYC).", "VASP, BEEF-vdW single point, 4 runs (24 atoms, light settings): from 2.1 min (12 k-points, spin-polarised) to 16 min (45 k-points, spin-polarised) on 32 vCPUs (AMD EPYC), summing to 25 min.", "The learned potential PET-OMat, finite-difference Hessian to precondition DFT's relaxation, 4 runs (24 atoms): 8 to 11 s each on 4 vCPUs (AMD EPYC), summing to 39 s.", "VASP, BEEF-vdW relaxation, 4 runs (24 atoms): from 11 min (12 k-points, 5 steps) to 64 min (12 k-points, 23 steps) on 32 vCPUs (AMD EPYC), summing to 2.2 h.", "VASP, BEEF-vdW single point with band energies (24 atoms, 80 k-points, bands at 44 k-points): 15 min on 32 vCPUs (AMD EPYC).", "Together these used 90 vCPU-hours."]}}